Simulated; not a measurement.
{"formula": "CaYRu2Si2", "space_group": "P4mm", "property": "electric field gradients and quadrupole couplings", "method": {"name": "r²SCAN", "program": "dft", "known_error": "In our tests on 74 crystals, 83 quadrupole couplings of various elements lay typically 10% from the measured ones, and within 25% four times in five, though small ones can be far off."}, "notes": ["The gradients are for atoms at rest. Vzz is the tensor's principal value of largest size. A coupling is the size of eQVzz/h, for the isotope's tabulated quadrupole moment Q (Stone, IAEA, INDC(NDS)-0833, 2021). A site's number counts its element's sites in the structure's order."], "caution": "Some of these results are doubtful; see the notes after them.", "structure": {"cell": {"a": 4.239, "c": 6.517}, "sites": [["Ca", "1a", 0, 0, 0], ["Y", "1b", 0.5, 0.5, 0.3614], ["Ru", "2c", 0.5, 0, 0.6721], ["Si", "1a", 0, 0, 0.4945], ["Si", "1b", 0.5, 0.5, 0.8519]], "relaxed_in": "r²SCAN", "starting_structure": "a calculated one from the Open Quantum Materials Database"}, "values": {"sites": {"Ca": {"Vzz_1e21_V_per_m2": -1.59, "asymmetry": 0.0, "Vzz_axis": "along c (towards a neighbouring Si)", "isotope": "43Ca", "quadrupole_coupling_size_MHz": 1.57, "highest_NQR_line_MHz": 0.336}, "Y": {"Vzz_1e21_V_per_m2": -2.02, "asymmetry": 0.0}, "Ru": {"Vzz_1e21_V_per_m2": 8.61, "asymmetry": 0.13, "isotope": "101Ru", "quadrupole_coupling_size_MHz": 95.7, "highest_NQR_line_MHz": 28.6}, "Si1": {"Vzz_1e21_V_per_m2": 0.11, "asymmetry": 0.0}, "Si2": {"Vzz_1e21_V_per_m2": 0.57, "asymmetry": 0.0}}}, "ground_state": {"method": "r²SCAN", "program": "dft", "energy_above_hull_meV_per_atom": 23, "magnetic_order": "none"}, "notes_on_the_results": {"notes": ["At Y, Ru, Si1 and Si2, a coarser mesh of k-points may change the gradient by up to a quarter, or by 0.04 × 10²¹ V/m² where it is small."]}, "run_times": {"this_property": ["r²SCAN single point with electric field gradients (6 atoms, 3,388 k-points): 12 s on 16 vCPUs (AMD EPYC).", "r²SCAN single point with electric field gradients (6 atoms, 1,620 k-points): 21 s on 4 vCPUs (AMD EPYC).", "Together these used 4.6 vCPU-minutes."]}}